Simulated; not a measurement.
{"formula": "Na4Mn2O5", "space_group": "Fddd", "property": "effective masses", "method": {"name": "r²SCAN+U without spin–orbit coupling or phonons, as the bare bands' conductivity masses, averaged over each edge's carriers at 300 K", "program": "The DFT code and BoltzTraP2 26.3.1"}, "notes": ["A carrier's mass is the harmonic mean over directions.", "The distance to the next band is the least at one k-point, among the states within 0.1 eV of the edge.", "The moments are held in their order, which a real crystal may have lost at 300 K. Another order, even of nearly the same energy, can halve or double a heavy mass.", "Values are capped at 50 mₑ. A heavier mass is only rough, and the interpolation's noise can make it far too light.", "These masses can depend strongly on the U, and with the same U two codes differed by a quarter in one of our tests. Real carriers in such a crystal may hop as small polarons, which are left out.", "Coordinates of k are in the reciprocal axes of the conventional cell.", "The remaining notes are on the crystal's structure and ground state.", "In our tests on oxides, the gap in r²SCAN with a U missed measured ones by 0.5 eV on average, and was about as often too wide as too narrow.", "r²SCAN+U can choose the wrong magnetic order, or give one to a crystal that really has none."], "caution": "Some of these results are doubtful; see the notes after them.", "values": {"electron_mass_mₑ": 2.3, "electron_masses_by_direction_mₑ": {"along a": 0.82, "along c": 10, "along b": 44}, "electron_density_of_states_mass_mₑ": 6.5, "effective_density_of_conduction_states_at_300_K_per_cm3": 4.1e+20, "conduction_bottom_at": "near k = (0.52, 0.04, 0.05)", "distance_to_the_next_conduction_band_of_its_spin_eV": 0.0, "hole_mass_mₑ": 7.9, "hole_masses_by_direction_mₑ": {"along a": 4.4, "along b": 6.8, "along c": "over 50"}, "hole_density_of_states_mass_mₑ": 16, "effective_density_of_valence_states_at_300_K_per_cm3": 1.6e+21, "valence_top_at": "zone-boundary point k = (0.5, 0.5, 0.5)", "distance_to_the_next_valence_band_of_its_spin_eV": 0.0}, "structure": {"origin_choice": 2, "cell": {"a": 5.738, "b": 9.353, "c": 19.584}, "sites": [["Na", "32h", 0.1214, 0.3746, 0.4651], ["Mn", "16f", 0.125, 0.3462, 0.125], ["O", "8a", 0.125, 0.125, 0.125], ["O", "16g", 0.125, 0.125, 0.3096], ["O", "16g", 0.125, 0.125, 0.4414]], "relaxed_in": "r²SCAN+U (U = 1.7 eV on Mn)", "starting_structure": "a measured one from the Crystallography Open Database"}, "ground_state": {"method": "r²SCAN+U", "program": "dft", "energy_above_hull_meV_per_atom": 0, "magnetic_order": "antiferromagnetic"}, "notes_on_the_results": {"notes": ["Holes, whose edge lies at the zone-boundary point k = (0.5, 0.5, 0.5): 4.37 mₑ along a, 6.78 along b and 220 along c, with a harmonic mean of 7.88. Their density-of-states mass, with all bands and valleys, is 16.3 mₑ. At the edge's own wavevector, the next band of its spin lies 0.01 eV lower. Among the states within 0.1 eV of the edge, that vertical distance falls to zero."], "on_the_method": {"known_error": "We have no test on magnets or on bands as narrow as its holes', whose masses depend strongly on the functional and the U, and whose real carriers often hop as small polarons."}}, "run_times": {"this_property": ["r²SCAN+U single point with band energies, 6 runs (22 atoms, 192 k-points, spin-polarised): from 26 s (bands at 2 k-points) to 84 s (bands at 320 k-points) on 16 vCPUs (AMD EPYC), summing to 6.5 min.", "BoltzTraP2, band interpolation and Boltzmann transport (22 atoms, 12 bands, 467 irreducible k-points): 9 s on 4 vCPUs (AMD EPYC).", "Together these used 1.7 vCPU-hours."]}}